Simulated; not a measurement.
{"formula": "Ba2MnTe3", "space_group": "Cmcm", "property": "refractive index and optical absorption", "method": {"name": "r²SCAN+rVV10 by independent particles, moved to HSE06's gap, without excitons, local fields, phonons or spin–orbit coupling", "program": "dft", "known_error": "We have no test on magnets, and in our tests on 54 other crystals with direct gaps over 1.2 eV, it missed the refractive index measured below the gap by 3% on average."}, "notes": ["In a magnet one shift for all transitions is crude, and those within an ion's own shell, which colour many such crystals, are missing. If p, d or f levels of Te form a band edge, spin–orbit coupling mixes them, which can brighten a weak or forbidden transition, though not one that parity forbids, and can shrink the spread between polarisations.", "The onsets share the error of HSE06's gap. In our tests on eight chalcogenides of divalent manganese, HSE06 missed the measured gap by 0.3 eV on average, and was about 1 eV too narrow in the one oxide.", "The remaining notes are on the crystal's structure and ground state.", "Without a U, the gap in r²SCAN+rVV10 of a compound with moments on an open d shell can be several times too narrow.", "With spin–orbit coupling a gap in r²SCAN+rVV10 is usually too narrow, so it needn't be nearer the real one than the gap without.", "r²SCAN+rVV10 can choose the wrong magnetic order, or give one to a crystal that really has none."], "caution": "Some of these results are doubtful; see the notes after them.", "structure": {"cell": {"a": 4.697, "b": 14.818, "c": 13.189}, "sites": [["Ba", "4a", 0, 0, 0], ["Ba", "4c", 0, 0.2514, 0.25], ["Mn", "4c", 0, 0.5385, 0.25], ["Te", "4c", 0, 0.9327, 0.25], ["Te", "8f", 0, 0.3495, 0.5876]], "relaxed_in": "r²SCAN+rVV10", "starting_structure": "a calculated one from the Open Quantum Materials Database"}, "values": {"refractive_index_at_long_wavelengths": 2.45, "electronic_permittivity": 5.98, "refractive_index_at_589_nm": 2.7, "refractive_index_at_589_nm_by_polarisation": {"along a": 2.74, "along b": 2.64, "along c": 2.72}, "birefringence_at_long_wavelengths": 0.062, "birefringence_at_589_nm": 0.099, "abbe_number": null, "onset_of_direct_absorption_at_1_per_μm_eV": 2.57, "onset_above_band_gap_eV": 0.48, "onset_of_direct_absorption_at_10_per_μm_eV": 2.79, "direct_absorption_at_589_nm_per_μm": 0, "efficiency_of_an_ideal_solar_cell_0.5_μm_thick_by_direct_absorption_percent": 10.0}, "ground_state": {"method": "r²SCAN+rVV10", "program": "dft", "energy_above_hull_meV_per_atom": 57, "magnetic_order": "antiferromagnetic"}, "notes_on_the_results": {"notes": ["Every transition is moved up by 0.53 eV, which makes the least direct gap 2.21 eV, as in HSE06. The band gap in HSE06 is 2.10 eV, and without phonons nothing is absorbed between the two.", "The transition across r²SCAN+rVV10's least direct gap is forbidden or nearly so: its Kane energy 2|p|²/m is under 0.01 eV. The first transition at that point whose mean Kane energy is 1 eV or more lies 1.02 eV higher.", "Direct absorption that is under 1 per μm, but can still matter in a thick piece, begins at the least direct gap of 2.21 eV.", "Some polarisation reaches 1 per μm at 2.41 eV, and at 2.68 eV all of them do, a spread of 0.27 eV. By axis, it is first reached at 2.66 eV along a, 2.66 eV along b and 2.41 eV along c.", "Up to 9 eV, the mean ε₂, smoothed by 0.1 eV, has peaks of 7.3 at 4.4 eV and 8.3 at 5.4 eV.", "The mean index rises by 0.3211 from 656 to 486 nm, for an Abbe number of 5.3, which doesn't count, since the crystal absorbs at or near those wavelengths.", "Sunlight (AM1.5G) offers 12.6 mA/cm² above the band gap of 2.10 eV, of which a film 500 nm thick on a mirror, with no reflection at its front, absorbs 6.1 by direct transitions. With only the radiative loss of a perfect absorber with that gap, a film's efficiency would be 10.0%.", "The order of its spins splits polarisations that the given structure makes alike, so the spread of the onsets is unsure, and the birefringence may owe something to that order.", "Spin–orbit coupling, which is left out, narrows the band gap by an estimated 0.18 eV, and may move the onsets by as much. The absorption at 589 nm could then be much stronger.", "The remaining notes are on the crystal's structure and ground state.", "The crystal lies 57 meV per atom above another structure of this formula, a measured one (COD 7221357) in space group Pnma.", "The ground state's band edges weren't searched for again with spin–orbit coupling, so its gap with that may be too wide."]}, "run_times": {"this_property": ["HSE06 single point with band energies (24 atoms, 6 k-points, bands at 8 k-points, spin-polarised): 60 s on 32 vCPUs (AMD EPYC).", "PBEsol+U single point (24 atoms, 4 k-points, spin-polarised): 13 s on 4 vCPUs (AMD EPYC).", "HSE06 single point (24 atoms, 6 k-points, spin-polarised): 37 s on 32 vCPUs (AMD EPYC).", "r²SCAN+rVV10 single point with independent-particle optics (24 atoms, 48 k-points, 380 bands, k·p interpolation between the k-points, spin-polarised): 4.3 min on 16 vCPUs (AMD EPYC).", "r²SCAN+rVV10 single point with independent-particle optics (24 atoms, 48 k-points, 1 k-point for the optics, 111 empty bands, spin-polarised): 92 s on 16 vCPUs (AMD EPYC).", "Together these used 2.4 vCPU-hours."]}}